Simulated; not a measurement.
{"formula": "SrHf(PO4)2", "space_group": "C2/c", "property": "spin–orbit splittings at the band edges", "method": {"name": "r²SCAN with spin–orbit coupling", "program": "dft", "known_error": "In our tests on 11 semiconductors with no atom heavier than tellurium, r²SCAN's split-off energies were typically 5% under the measured ones (in Carrier and Wei, arXiv:cond-mat/0403409), while its gaps are usually too narrow, and its spin splittings have had only one test against measurement (Sakano et al., arXiv:1205.3005)."}, "notes": ["The bands, and so the gap, were made self-consistent with spin–orbit coupling, with no atom moved.", "The crystal has an inversion, which with time reversal keeps every level twofold, so no band's spins are split.", "Coordinates of k are in the reciprocal axes of the conventional cell.", "The remaining notes are on the crystal's structure and ground state.", "The gap in r²SCAN is typically 20 to 30% too narrow, by our tests."], "caution": "The crystal's structure or ground state is in some doubt; see the notes after the results.", "structure": {"cell": {"a": 16.957, "b": 5.293, "c": 8.345, "beta": 117.28}, "sites": [["Sr", "4e", 0, 0.6737, 0.25], ["Hf", "4c", 0.25, 0.25, 0], ["P", "8f", 0.1373, 0.2358, 0.2508], ["O", "8f", 0.0463, 0.2835, 0.0981], ["O", "8f", 0.1403, 0.0198, 0.8451], ["O", "8f", 0.1602, 0.4532, 0.3913], ["O", "8f", 0.2116, 0.2273, 0.1951]], "relaxed_in": "r²SCAN", "starting_structure": "a guess, made by putting other elements into another crystal's structure, and relaxing or resizing it with learned potentials"}, "values": {"r²SCAN_gap_without_the_coupling_eV": 5.7, "r²SCAN_gap_with_the_coupling_eV": 5.67, "valence_top_at": "zone-boundary point k = (1, 0, 0)", "conduction_bottom_at": "zone-boundary point k = (1, 0, 0)", "valence_spin_splitting_meV": 0, "valence_spin_splitting_coefficient_α_eV_Å": 0, "conduction_spin_splitting_meV": 0, "conduction_spin_splitting_coefficient_α_eV_Å": 0}, "ground_state": {"method": "r²SCAN", "program": "dft", "energy_above_hull_meV_per_atom": 4, "magnetic_order": "none"}, "notes_on_the_results": {"notes": ["Without the coupling, neither edge is a threefold level that lies clear of the other bands, so no split-off energy is given.", "The remaining notes are on the crystal's structure and ground state.", "Learned potentials relaxed some other structures of this formula and put them higher, and DFT didn't calculate them, so one may still be lower."]}, "run_times": {"this_property": ["r²SCAN+SOC single point with band energies (24 atoms, 36 k-points, with a search for the band edges over many further k-points): 24 s on 16 vCPUs (AMD EPYC)."]}}